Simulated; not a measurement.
{"formula": "Cu2ZnSiTe4", "space_group": "I-42m", "property": "point defect", "of": {"defect": "Mn on Zn's site"}, "method": {"name": "r²SCAN+rVV10 supercell at one k-point, searched from several starting structures in PBEsol, corrected for its size, and set against HSE06's band edges, with the energies of the states that are stable or nearly so from a larger supercell of 128 atoms", "program": "VASP 6.6.1, with our DFT code for the band edges and the permittivity, and pydefect 0.10.1 for the correction", "known_error": "Twenty-nine levels of Ti to Cu, nearly all in tetrahedral semiconductors, were 0.2 eV from measured ones on average, but both in gaps of over 3.5 eV were 0.8 too high; formation energies were 0.5 eV off for Schottky and Frenkel pairs, nearly all in halides, and a like calculation of neutral oxygen vacancies was 0.8 eV off; those tests had no larger supercell."}, "notes": ["Charges from +3 to −3 were calculated, in a supercell of 48 atoms whose images lie 11.1 Å apart. There, at one mean-value k-point, away from Γ, VASP relaxed 34 defect structures with PBEsol, and then, with r²SCAN+rVV10, the best at each charge that the defect held. A relaxation stops, often at its first step in the second functional, once it is predicted to gain under 4 meV more in the first or 8 meV in the second, and that gain is counted. One that runs out of steps may have up to 50 meV left. The size correction (after Kumagai and Oba) uses a static permittivity of 12.6 to 12.7 by axis.", "Where Mn has a partly filled d or f shell, its levels are less sure, since r²SCAN misplaces such a shell.", "Only the nearest neighbours are listed, so longer bonds may be left out.", "The remaining notes are on the crystal's structure and ground state.", "r²SCAN+rVV10 puts Cu's and Ag's filled d levels too high, so such a compound's gap is typically 0.6 to 1.1 eV too narrow, and can close.", "With spin–orbit coupling a gap in r²SCAN+rVV10 is usually too narrow, so it needn't be nearer the real one than the gap without."], "caution": "Some of these results are doubtful; see the notes after them.", "values": {"host_band_gap_eV": 1.03, "stable_charges": [0], "transition_levels": [], "formation_energy_with_fermi_level_at_valence_band_top_eV": {"0": 0.11, "-1": 1.39}, "formation_energy_with_fermi_level_in_mid_gap_eV": 0.11, "growth_for_these_energies": {"favours_the_defect": "most", "chemical_potentials_from_elements_at_0_K_eV": {"Mn": -1.01, "Zn": -0.92}, "in_equilibrium_with": ["the phases into which the crystal would decompose, in its place", "solid Cu₄Si from our own calculations", "solid ZnTe from the Materials Project", "solid Cu₃SiTe₄ from Alexandria", "solid MnSiTe₃ (structure by analogy)"]}, "unpaired_electrons": {"0": 5}}, "structure": {"cell": {"a": 5.947, "c": 11.842}, "sites": [["Cu", "4d", 0, 0.5, 0.25], ["Zn", "2a", 0, 0, 0], ["Si", "2b", 0, 0, 0.5], ["Te", "8i", 0.2422, 0.2422, 0.3703]], "relaxed_in": "r²SCAN+rVV10", "starting_structure": "a calculated one from the Materials Project"}, "ground_state": {"method": "r²SCAN+rVV10", "program": "our DFT code", "energy_above_hull_meV_per_atom": 11, "magnetic_order": "none"}, "notes_on_the_results": {"notes": ["Aligned by the mean electrostatic potential, HSE06's valence-band top lies 0.42 eV below r²SCAN+rVV10's, and its conduction-band bottom 0.11 eV above r²SCAN+rVV10's, whose gap is 0.50 eV with the supercell's settings. These values leave out spin–orbit coupling, which narrows the ground state's gap by 0.17 eV. Unless it is said below, a deep level stays put while those edges move, so its depth changes by that edge's shift.", "With r²SCAN+rVV10, VASP also relaxed the states that are stable or nearly so in a larger supercell, of 128 atoms whose images lie 16.8 Å apart, and corrected them likewise. That changed their energies by +0.02 eV at 0 and −0.02 eV at −1. The results include those changes, while the structures and any other state's energy are the first cell's. Counting from the valence-band top, the first cell alone gave no level in the gap.", "The defect is neutral at every Fermi level, with no level in the gap. No negative state was found to be stable in the gap (though the crossing (0/−1) lies only 0.25 eV inside the conduction band).", "At a charge of 0, with five unpaired electrons and 96% of the atoms' spin on one Mn, it has 4 Te at 2.72 Å, where Zn had 4 Te at 2.66 Å.", "These energies put the crystal 11 meV per atom above its competing phases of other formulas, which is within the functional's error, so it is taken as level with them, which narrows the chemical potentials' range or fixes them.", "With the Fermi level at the valence-band top, the formation energy is 2.71 eV at a charge of +3 and 6.96 eV at −3. By these runs those charges are never stable, and in a larger cell the defect may not keep them.", "Elemental Mn is taken as antiferromagnetic, body-centred cubic δ-Mn. That came out below α-Mn, the real form at room temperature, in the collinear magnetic orders that we calculated."]}, "run_times": {"this_property": ["Our DFT code, r²SCAN single point, 2 runs (8 atoms): 11 s (200 k-points) and 14 s (75 k-points) on 4 vCPUs (Intel Xeon).", "Our DFT code, r²SCAN single point with band energies, 3 runs (8 atoms): from 9 s (5×5×5 k-mesh, bands at 4 k-points) to 24 s (147 k-points, bands at 70 k-points) on 4 vCPUs (Intel Xeon 6975P-C), summing to 44 s.", "Our DFT code, HSE06 single point with band energies (8 atoms, 75 k-points, bands at 3 k-points): 61 s on 16 vCPUs (AMD EPYC).", "Our DFT code, r²SCAN DFPT Γ-point phonons, permittivity and Born charges with their ground state (8 atoms, 200 k-points, further k-points of its own for the field's response): 5.5 min on 4 vCPUs (Intel Xeon Platinum 8488C).", "pydefect, finite-size charge corrections, 37 runs: 2 to 4 s each on 4 vCPUs, summing to 86 s.", "Its runs, timed or not, include those on the perfect crystal, and any on an element, but not those behind its hull of competing phases."]}}